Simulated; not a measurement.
{"formula": "Ti3MnCo4", "space_group": "R-3m", "property": "optical response and colour of a metal", "method": {"name": "r²SCAN", "program": "dft", "known_error": "In our tests on 21 metals, its reflectance near 633 nm missed the measured one by 4 percentage points in the median, but by 19 to 28 in copper, TiN and AuAl₂, and in an earlier test by 38 in VN."}, "notes": ["The spectrum is that of independent particles, without local fields or spin–orbit coupling. The free electrons' damping isn't calculated, but taken as 0.1 eV. The transitions between bands are smeared by 0.1 eV, and their lifetimes, which would smooth peaks and dips, are left out.", "A reflectance is a flat surface's at normal incidence, and the colour is that of its mirror reflection in daylight. They and ε are means over polarisations. The film is free-standing and has that mean ε, and the sunlight is AM1.5G. The sphere is far smaller than the wavelength, and a value for a range is a mean over photon energy.", "These are the figures of the magnetic order that is given, and can change much with that order. The plasma energy and colour can be far off if the moments are false.", "The lowest plasmon is taken as the first energy at which ε₁ rises through zero with an ε₂ under 2, or under 5 if that zero is sharp. The strongest peak of energy loss can lie far higher. Over 8 eV ε₁ often grazes zero, so the plasmon can be many eV wide, and another zero could have counted. Its energy hasn't been tested against measurement.", "The remaining notes are on the crystal's structure and ground state.", "r²SCAN can give a metal moments that are too large, or that the real one lacks, and can choose the wrong order."], "structure": {"cell": {"a": 4.189, "c": 20.434}, "sites": [["Ti", "3a", 0, 0, 0], ["Ti", "6c", 0, 0, 0.2468], ["Mn", "3b", 0, 0, 0.5], ["Co", "6c", 0, 0, 0.1237], ["Co", "6c", 0, 0, 0.374]], "relaxed_in": "r²SCAN", "starting_structure": "a calculated one from the Alexandria database"}, "values": {"unscreened_plasma_energy_of_free_electrons_eV": 3.08, "polarisation_of_plasmon_and_onset": "none, as they are those of the mean ε", "lowest_plasmon_eV": 15.85, "interband_onset_eV": null, "reflectance_percent": {"450 nm": 56, "550 nm": 54, "633 nm": 51, "650 nm": 50}, "permittivity_at_633_nm": {"ε1": 20, "ε2": 22}, "interband_ε2": {"0.5 eV": 64, "0.75 eV": 32, "1 eV": 17, "1.25 eV": 12, "1.5 eV": 15, "2 eV": 23, "3 eV": 29, "5 eV": 8.8}, "colour_CIELAB": {"L*": 78, "a*": -1, "b*": -2, "C*": 3}, "sunlight_absorbed_by_an_opaque_piece_percent": 47, "daylight_through_a_10_nm_film_percent": 15, "width_of_hyperbolic_range_eV": 0.0, "absorption_of_a_small_sphere_in_water_um2_per_um3": {"400 to 700 nm": 7.3, "700 to 1350 nm": 4.6}, "mean_interband_ε2_from_800_to_2500_nm": 24}, "ground_state": {"method": "r²SCAN", "program": "dft", "energy_above_hull_meV_per_atom": 0, "magnetic_order": "ferromagnetic"}, "notes_on_the_results": {"notes": ["The mean ε₁ first rises through zero at 1.02 eV, but with an ε₂ of 17 that is too damped to count as a plasmon. The lowest zero that is sharp, or has little loss, is the plasmon at 15.85 eV.", "Up to 8 eV, the mean ε₂ of the transitions between bands has a local peak of 29 at 2.5 eV. It is already over 1 at 0.3 eV, the lowest energy that is looked at, so no onset is given. A clear window, in which it stays under 1 just above the plasmon, is looked for only where the plasmon lies under 5 eV.", "Between 0.5 and 5 eV, a small sphere of it in water absorbs with its most prominent peak at 1.08 eV, where its cross-section for each volume is 6.6 μm² per μm³ and ε is 3.0 + 14i for the polarisation that absorbs most. By 5 eV that cross-section has risen further, to 47. The sphere's plasmon needs ε₁ near −3.5 and a small ε₂."]}, "run_times": {"this_property": ["r²SCAN single point with independent-particle optics (8 atoms, 864 k-points, 74 empty bands, k·p interpolation between the k-points, spin-polarised): 81 min on 4 vCPUs (AMD EPYC)."]}}